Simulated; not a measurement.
{"formula": "TiFeP", "space_group": "Pnma", "property": "surface energy and work function", "of": {"face": "(0 0 1)", "termination": "Fe, with P at 0.49 Å beneath it as cut"}, "method": {"name": "r²SCAN on a slab", "program": "dft", "known_error": "In our r²SCAN tests on four faces of Fe and Ni, work functions were 0.25 to 1.0 eV too low, and Fe's mean surface energy matched measurement; other magnets' are untested."}, "notes": ["The slab was started in the crystal's magnetic order, and no other was tried at the face.", "The surface stress is rough: in our test on one face of a metal, it went from 0.8 to 1.9 N/m with the mesh and the thickness.", "The moments are sizes, for each element's outermost atoms, however deep those lie. Each is within a sphere whose radius is about 0.4 of its atom's shortest bond, so a change in that bond at the face changes the value by that alone.", "The slab is bare and stoichiometric. A learned potential (PET-OMat) chose its cut and starting positions, from which r²SCAN relaxed it. A reconstruction may have been missed, and no other thickness was tried.", "The remaining notes are on the crystal's structure and ground state.", "r²SCAN puts the magnetic metals Cr, Fe and Co too low in energy beside many of their compounds, so one that has been made can seem unstable, most of all where that element is among its competing phases.", "r²SCAN can give a metal moments that are too large, or that the real one lacks, and can choose the wrong order."], "values": {"surface_energy_J_per_m2": 2.27, "work_function_eV": 4.15, "tensile_surface_stress_averaged_over_directions_N_per_m": 1.4, "outer_atoms_move_out_from_slab_middle_A": {"Fe": -0.05}, "moment_within_spheres_of_topmost_atoms_μB": {"Fe": 2.77}, "their_moment_within_spheres_in_the_crystal_μB": {"Fe": 2.05}}, "structure": {"cell": {"a": 6.115, "b": 3.433, "c": 7.19}, "sites": [["Ti", "4c", 0.0344, 0.25, 0.1691], ["Fe", "4c", 0.1356, 0.25, 0.5634], ["P", "4c", 0.2604, 0.25, 0.8688]], "relaxed_in": "r²SCAN", "starting_structure": "a calculated one from the Materials Project", "slab": {"atoms": 24, "thickness_A": 14.4, "surface_cell": {"a": 3.43, "b": 6.11, "gamma": 90.0}}}, "ground_state": {"method": "r²SCAN", "program": "dft", "energy_above_hull_meV_per_atom": 16, "magnetic_order": "antiferromagnetic"}, "notes_on_the_results": {"notes": ["The cut breaks 19.1 Fe–P (2.30 Å), 19.1 Ti–Fe (2.90 to 2.96 Å), 9.5 Fe–Fe (2.55 Å), 9.5 Ti–P (2.56 Å) and 9.5 Ti–Ti (3.01 Å) bonds per nm², for the two new faces together.", "Another cut of this face gives 2.29 J/m².", "The remaining notes are on the crystal's structure and ground state.", "The crystal lies 16 meV per atom above another structure of this formula, one from the Materials Project in space group P-62m."]}, "run_times": {"this_property": ["The learned potential PET-OMat, first guess at the structure, which DFT may not use (12 atoms): 7 s on 4 vCPUs (AMD EPYC).", "The learned potential PET-OMat, screening and relaxations of candidate slabs, 3 runs (at most 96 atoms): from 46 s (1 face) to 3.7 min (13 faces) on 16 vCPUs (AMD EPYC), summing to 5.3 min.", "r²SCAN relaxation in a fixed cell, 5 runs (spin-polarised, cell with vacuum): from 60 s (24 atoms, 66 k-points, 6 steps) to 5.2 min (48 atoms, 33 k-points, 6 steps) on 16 vCPUs (AMD EPYC), summing to 15 min.", "r²SCAN single point, 9 runs (spin-polarised): from 39 s (12 atoms, 1,440 k-points) to 6.8 min (48 atoms, 64 k-points, cell with vacuum) on 16 vCPUs (AMD EPYC), summing to 21 min.", "Together these used 11 vCPU-hours.", "These runs were for 5 cuts of its faces together."]}}